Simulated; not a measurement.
{"formula": "Mn8O10Cl3", "space_group": "P1", "property": "a calculation that gave no result", "of": {"calculation": "a fit to the energies of spin orders", "settings": {"transition": "Néel"}}, "method": {"name": "a fit to the energies of spin orders, for the crystal as relaxed in r²SCAN+U (U = 1.7 eV on Mn)", "program": "The DFT code for the ground state"}, "notes": ["The remaining notes are on the crystal's structure and ground state.", "In our tests on oxides of divalent Mn or Ni, the gap in r²SCAN with a U was mostly too narrow, by up to 1.8 eV.", "r²SCAN+U can choose the wrong magnetic order, or give one to a crystal that really has none.", "With a U, an order of the d orbitals can distort a crystal far more than it really does."], "structure": {"cell": {"a": 9.276, "b": 9.276, "c": 9.281, "alpha": 119.69, "beta": 90.46, "gamma": 119.71}, "sites": [["Mn", "1a", 0, 0, 0], ["Mn", "1a", 0.0002, 0.2967, 0.2957], ["Mn", "1a", 0.0004, 0.6486, 0.647], ["Mn", "1a", 0.0042, 0.9997, 0.6421], ["Mn", "1a", 0.0067, 0.2964, 0.6405], ["Mn", "1a", 0.2505, 0.1484, 0.3971], ["Mn", "1a", 0.3472, 0.0001, 0.0048], ["Mn", "1a", 0.3518, 0.0018, 0.6479], ["Mn", "1a", 0.3583, 0.6603, 0.6522], ["Mn", "1a", 0.4979, 0.647, 0.1468], ["Mn", "1a", 0.6432, 0.2971, 0.3002], ["Mn", "1a", 0.6482, 0.2955, 0.6461], ["Mn", "1a", 0.6537, 0.6593, 0.6524], ["Mn", "1a", 0.7504, 0.1483, 0.8972], ["Mn", "1a", 0.9942, 0.6388, 0.2905], ["Mn", "1a", 0.9949, 0.6356, 0.9929], ["O", "1a", 0.0877, 0.8222, 0.2337], ["O", "1a", 0.0957, 0.8438, 0.949], ["O", "1a", 0.0973, 0.1497, 0.2448], ["O", "1a", 0.1005, 0.8446, 0.5409], ["O", "1a", 0.1033, 0.1468, 0.5438], ["O", "1a", 0.1073, 0.4536, 0.5463], ["O", "1a", 0.3016, 0.8559, 0.7536], ["O", "1a", 0.3979, 0.1488, 0.2509], ["O", "1a", 0.404, 0.1496, 0.551], ["O", "1a", 0.4131, 0.4744, 0.5596], ["O", "1a", 0.588, 0.1482, 0.0598], ["O", "1a", 0.5961, 0.1485, 0.7439], ["O", "1a", 0.6035, 0.8554, 0.7506], ["O", "1a", 0.6992, 0.4534, 0.5521], ["O", "1a", 0.8948, 0.442, 0.3452], ["O", "1a", 0.8964, 0.4416, 0.0451], ["O", "1a", 0.8997, 0.4412, 0.7413], ["O", "1a", 0.9037, 0.1486, 0.0517], ["O", "1a", 0.9051, 0.8556, 0.7488], ["O", "1a", 0.9139, 0.1496, 0.7349], ["Cl", "1a", 0.3037, 0.6478, 0.9505], ["Cl", "1a", 0.3054, 0.2566, 0.9533], ["Cl", "1a", 0.3054, 0.6509, 0.3457], ["Cl", "1a", 0.6967, 0.0419, 0.3442], ["Cl", "1a", 0.6975, 0.6488, 0.9501], ["Cl", "1a", 0.6987, 0.6506, 0.3445]], "relaxed_in": "r²SCAN+U (U = 1.7 eV on Mn)", "starting_structure": "a measured one from the Crystallography Open Database"}, "ground_state": {"method": "r²SCAN+U", "program": "dft", "energy_above_hull_meV_per_atom": 0, "magnetic_order": "antiferromagnetic"}, "notes_on_the_results": {"notes": ["With 32 spins in its cell and this symmetry, our own scripts can't choose the fit's orders within the memory and time that they are given here.", "The remaining notes are on the crystal's structure and ground state.", "The crystal's structure is within 0.1 Å of space group I422.", "The crystal's relaxation began in space group I4/mmm with 42 atoms in the primitive cell, and didn't keep that symmetry."]}}